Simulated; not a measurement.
{"formula": "PtRhS4", "space_group": "C2/m", "property": "optical response and colour of a metal", "method": {"name": "r²SCAN+rVV10", "program": "dft", "known_error": "In our tests on 21 metals, its reflectance near 633 nm missed the measured one by 4 percentage points in the median, but by 19 to 28 in copper, TiN and AuAl₂, and in an earlier test by 38 in VN."}, "notes": ["The spectrum is that of independent particles, without local fields or spin–orbit coupling. The free electrons' damping isn't calculated, but taken as 0.1 eV. The transitions between bands are smeared by 0.1 eV, and their lifetimes, which would smooth peaks and dips, are left out.", "A reflectance is a flat surface's at normal incidence, and the colour is that of its mirror reflection in daylight. They and ε are means over polarisations. The film is free-standing and has that mean ε, and the sunlight is AM1.5G. The sphere is far smaller than the wavelength, and a value for a range is a mean over photon energy. The dip is the lowest clear local minimum from 390 to 750 nm, and its place is only rough.", "Local fields would change ε most for light polarised perpendicular to its layers.", "The lowest plasmon is taken as the first energy at which ε₁ rises through zero with an ε₂ under 2, or under 5 if that zero is sharp. The strongest peak of energy loss can lie far higher. Over 8 eV ε₁ often grazes zero, so the plasmon can be many eV wide, and another zero could have counted. Its energy hasn't been tested against measurement."], "structure": {"cell": {"a": 11.336, "b": 3.529, "c": 6.136, "beta": 122.66}, "sites": [["Pt", "2a", 0, 0, 0], ["Rh", "2d", 0, 0.5, 0.5], ["S", "4i", 0.1267, 0, 0.4617], ["S", "4i", 0.3734, 0, 0.0436]], "relaxed_in": "r²SCAN+rVV10", "starting_structure": "a calculated one from the Alexandria database"}, "values": {"unscreened_plasma_energy_of_free_electrons_eV": 3.58, "least_unscreened_plasma_energy_over_polarisations_eV": 2.77, "polarisation_of_plasmon_and_onset": "in the direction in which the crystal conducts best", "lowest_plasmon_eV": 22.35, "interband_onset_eV": null, "reflectance_percent": {"450 nm": 47, "550 nm": 43, "633 nm": 41, "650 nm": 40}, "permittivity_at_633_nm": {"ε1": 10, "ε2": 12}, "dip_in_reflectance": {"wavelength_nm": 720, "reflectance_percent": 37}, "interband_ε2": {"0.5 eV": 6.2, "0.75 eV": 12, "1 eV": 21, "1.25 eV": 19, "1.5 eV": 13, "2 eV": 13, "3 eV": 17, "5 eV": 4.8}, "colour_CIELAB": {"L*": 71, "a*": -1, "b*": -5, "C*": 5}, "sunlight_absorbed_by_an_opaque_piece_percent": 54, "daylight_through_a_10_nm_film_percent": 28, "width_of_hyperbolic_range_eV": 0.0, "absorption_of_a_small_sphere_in_water_um2_per_um3": {"400 to 700 nm": 11, "700 to 1350 nm": 6.8}, "mean_interband_ε2_from_800_to_2500_nm": 15}, "ground_state": {"method": "r²SCAN+rVV10", "program": "dft", "energy_above_hull_meV_per_atom": 59, "magnetic_order": "none"}, "notes_on_the_results": {"notes": ["The free electrons' plasma energy is 3.58 eV (4.1 along b, 3.8 at 9° from c and 2.8 nearly perpendicular to the bc plane). The plasmon is given for light polarised in the direction in which the crystal conducts best. That polarisation's ε₁ first rises through zero at 0.73 eV, but with an ε₂ of 15 that is too damped to count as a plasmon. The lowest zero that is sharp, or has little loss, is the plasmon at 22.35 eV.", "Up to 8 eV, the mean ε₂ of the transitions between bands has local peaks of 26 at 1.1 eV, 18 at 2.8 eV and 6.4 at 5.6 eV. For light polarised in the direction in which the crystal conducts best, the ε₂ of the transitions between bands is already over 1 at 0.3 eV, the lowest energy that is looked at, so no onset is given. A clear window, in which it stays under 1 just above the plasmon, is looked for only where the plasmon lies under 5 eV.", "At 633 nm, depending on the polarisation, the reflectance runs from 38 to 43%, a contrast of 5 points.", "Between 0.5 and 5 eV, a small sphere of it in water absorbs with its most prominent peak at 1.56 eV, where its cross-section for each volume is 10 μm² per μm³ and ε is 0.93 + 11i for the polarisation that absorbs most. By 5 eV that cross-section has risen further, to 73. The sphere's plasmon needs ε₁ near −3.5 and a small ε₂.", "From 3.97 eV to 5.76 eV, ε₁ is negative for one polarisation and positive for another, and that is the widest of several such stretches. But to count as hyperbolic it has to be larger in size than ε₂ in both, and no such range is 0.05 eV wide. Within that stretch it comes nearest at 4.78 eV, where ε is −3.1 + 6.0i along b and 2.2 + 4.3i nearly perpendicular to the bc plane."]}, "run_times": {"this_property": ["r²SCAN+rVV10 single point with independent-particle optics (6 atoms, 576 k-points, 72 bands, k·p interpolation between the k-points): 95 s on 4 vCPUs (Intel Xeon)."]}}